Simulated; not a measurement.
{"formula": "Ca6GaN5", "space_group": "P6_3/mcm", "property": "surface energy and band edges", "of": {"face": "(0 0 0 1)", "terminations": ["half a plane of Ca, with 2 N at 1.49 Å beneath it as cut", "half a plane of Ca, with GaN3 at 1.54 Å beneath it as cut"]}, "method": {"name": "r²SCAN on a slab, with HSE06 for the band edges that are marked so", "program": "dft", "known_error": "In our tests on ten faces, ionisation energies were on average 0.4 eV off in HSE06 and 0.8 in r²SCAN, and up to 1.1 and 1.7 too low (MgO), and seven faces' affinities 0.3 and 0.4 eV off on average, and up to 0.9 and 1.2; the surface energy is untested."}, "notes": ["The band edges given are the crystal's own.", "The surface stress is rough: in our test on one face of a metal, it went from 0.8 to 1.9 N/m with the mesh and the thickness.", "The cut leaves half of one plane on each side, and a face that ends in a whole plane can have very different values.", "The cut breaks 21.9 Ca–N (2.41 to 2.77 Å) bonds per nm², for the two new faces together.", "The slab's two sides differ, so its energy and stress are their means, and any pair of numbers is in the order of the terminations.", "The slab is bare and stoichiometric. A learned potential (PET-OMat) chose its cut and starting positions, from which r²SCAN relaxed it, with its middle held. A reconstruction may have been missed."], "caution": "Some of these results are doubtful; see the notes after them.", "structure": {"cell": {"a": 6.287, "c": 12.131}, "sites": [["Ca", "12k", 0.4099, 0, 0.1228], ["Ga", "2a", 0, 0, 0.25], ["N", "4d", "1/3", "2/3", 0], ["N", "6g", 0.7036, 0, 0.25]], "relaxed_in": "r²SCAN", "starting_structure": "a calculated one from the Materials Project", "slab": {"atoms": 96, "thickness_A": 24.3, "surface_cell": {"a": 6.29, "b": 10.89, "gamma": 90.0}}}, "values": {"mean_surface_energy_J_per_m2": 1.32, "ionisation_energy_eV": [2.49, 1.69], "electron_affinity_eV": [1.41, 0.62], "ionisation_energy_hse06_eV": [2.32, 1.99], "electron_affinity_hse06_eV": [0.69, 0.36], "work_function_eV": [2.32, 1.53], "mean_tensile_surface_stress_averaged_over_directions_N_per_m": 0.8, "outer_atoms_move_out_from_slab_middle_A": [{"Ca": {"least": -0.3, "greatest": -0.17}}, {"Ca": -0.54}]}, "ground_state": {"method": "r²SCAN", "program": "dft", "energy_above_hull_meV_per_atom": 0, "magnetic_order": "none"}, "notes_on_the_results": {"notes": ["The ionisation energy lies outside the usual range, so it may be wrong.", "Relaxing moves Ca atoms by up to 1.9 Å, so the values are of a face that has rearranged, and may no longer end as it was cut.", "The slab has next to no gap, because its faces have states of their own or charge passes between them. Moments or a larger reconstruction could open a gap and lower the energy.", "HSE06 was run on a mesh that is coarse for a slab with no gap, so its band edges are less sure.", "HSE06 changes the step in potential across the face by 0.6 eV, far more than usual, so its band edges are less sure.", "The remaining notes are on the crystal's structure and ground state.", "At its size, the gap in r²SCAN is typically 20 to 40% too narrow, by our tests, and can be under half the real one."]}, "run_times": {"this_property": ["The learned potential PET-OMat, first guess at the structure, which DFT may not use (24 atoms): 8 s on 4 vCPUs (Intel Xeon).", "The learned potential PET-OMat, screening and relaxations of candidate slabs, 4 runs: from 74 s (at most 128 atoms, 1 face) to 9.7 min (at most 128 atoms, 12 faces) on 16 vCPUs (AMD EPYC), summing to 17 min.", "r²SCAN relaxation in a fixed cell, 8 runs (cell with vacuum): from 34 s (72 atoms, 3 k-points, 6 steps) to 4.5 min (96 atoms, 24 k-points, 5 steps) on 16 vCPUs (AMD EPYC), summing to 16 min.", "r²SCAN single point, 17 runs: from 21 s (72 atoms, 2 k-points, cell with vacuum) to 14 min (120 atoms, 36 k-points, cell with vacuum) on 16 vCPUs (AMD EPYC), summing to 62 min.", "r²SCAN single point, 3 runs: from 33 s (24 atoms, 40 k-points) to 46 s (48 atoms, 16 k-points) on 4 vCPUs (AMD EPYC), summing to 2.0 min.", "r²SCAN single point with band energies, 3 runs (cell with vacuum): from 3.5 min (120 atoms, 8 k-points, bands at 14 k-points) to 8.9 min (96 atoms, 45 k-points, bands at 14 k-points) on 16 vCPUs (AMD EPYC), summing to 19 min.", "r²SCAN single point with band energies, 2 runs (24 atoms, bands at 1 k-point): 16 s (32 k-points) and 20 s (75 k-points) on 4 vCPUs (AMD EPYC).", "HSE06 single point with band energies (24 atoms, 75 k-points, bands at 1 k-point): 64 s on 16 vCPUs (AMD EPYC).", "HSE06 single point, 2 runs (cell with vacuum): 48 min (48 atoms, 8 k-points) and 59 min (72 atoms, 2 k-points) on 16 vCPUs (AMD EPYC).", "HSE06 single point (72 atoms, 8 k-points, cell with vacuum): 2.2 h on 32 vCPUs (AMD EPYC).", "Together these used 129 vCPU-hours.", "These runs were for 5 cuts of its faces together."]}}